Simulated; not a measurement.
{"formula": "Nb3Au", "space_group": "Pm-3n", "property": "sound speeds, the Debye temperature, and rough estimates of the thermal conductivity", "method": {"name": "Christoffel's equation for sound, starting from the crystal as relaxed in r²SCAN+D3", "program": "dft", "run_in": "r²SCAN+D3", "by_quantity": ["Debye temperature, longitudinal speed of sound, transverse speed of sound: r²SCAN+D3, from the elastic constants"], "in_general": "The elastic constants, from strained cells in the ground state's own method, give the speeds and the Debye temperature. Cahill's model gives the conductivity of a glass, and Slack's formula a rough one for the crystal, with no scattering calculated and the anharmonicity guessed from Poisson's ratio. In our test on 51 measured crystals, with r²SCAN's elastic constants, Slack's was typically off by a factor of 2.6, either way. The ground state's own program gives the stresses. Our own scripts fit the elastic constants to them, and apply the published formulas."}, "structure": {"cell": {"a": 5.19}, "sites": [["Nb", "6c", 0.25, 0, 0.5], ["Au", "2a", 0, 0, 0]], "relaxed_in": "r²SCAN+D3", "starting_structure": "a measured one from the Crystallography Open Database"}, "values": {"longitudinal_sound_speed_of_a_polycrystal_in_km/s": 5.04, "shear_sound_speed_of_a_polycrystal_in_km/s": 2.5, "Debye_mean_of_the_sound_speeds_in_km/s": 2.74, "highest_sound_speed_in_any_direction_in_km/s": 5.67, "lowest_sound_speed_in_any_direction_in_km/s": 2.02, "acoustic_impedance_of_a_polycrystal_in_MRayl": 57.0, "Debye_temperature_from_the_elastic_constants_in_K": 314, "least_lattice_thermal_conductivity_at_300_K_by_Cahill's_model_in_W/(m_K)": 0.76, "lattice_thermal_conductivity_at_300_K_by_Slack's_formula_in_W/(m_K)": null}, "notes_on_the_results": {"notes": ["Sound, from the elastic constants by the DFT code's r²SCAN+D3: in a polycrystal 5.04 km/s lengthwise and 2.50 in shear, from a bulk modulus of 194 GPa, a shear modulus of 70.3 GPa and a density of 11.30 g/cm³. Its acoustic impedance is 57.0 MRayl.", "The three waves' speeds in km/s are 5.67, 2.02 and 2.02 along a. Over all directions they range from 2.02 to 5.67.", "Debye temperature: 314 K, from a mean speed of 2.74 km/s, which is over the single crystal's directions and weights the slowest waves most.", "Cahill's model gives 0.76 W/(m K) at 300 K for the conductivity that its lattice would have as a glass, which is roughly the least that it could have.", "In r²SCAN+D3 it is a metal, whose electrons carry and scatter heat, so Slack's estimate is left out."]}, "run_times": {"this_calculation": ["r²SCAN+D3 relaxation in a fixed cell for the elastic constants, 4 runs (8 atoms, 13×13×13 k-mesh, spin-polarised): from 24 s (1 step) to 5.3 min (4 steps) on 16 vCPUs, summing to 12 min."]}}